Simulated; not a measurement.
{"material": "amorphous Ga₀.₆Zn₀.₄O₁.₃ on Si", "family": "amorphous insulators on silicon, germanium and other cubic channels", "design": {"channel": "Si", "host": "Ga", "guest": "Zn", "share": 0.4, "nitrogen": 0}, "what": "one periodic stack of amorphous Ga₀.₆Zn₀.₄O₁.₃ and Si(001), with two interfaces", "formula": "Ga36Zn24O94Si88", "method": "A stack is periodic, with two abrupt interfaces on Si(001), and has no native oxide, interlayer, hydrogen or fixed charge. The insulator has just enough extra anions to take the electrons of the faces' cut bonds. The insulator was melted and quenched between the faces by the learned potential PET-MAD, with every mass set to 25 u, under restraints that keep the channel whole, its back bonds free of anions, the anions apart and the film unpolarised. Then r²SCAN relaxed it for up to about eight steps at one k-point, with the channel's inner planes held, and lined up the two sides by the potentials at their atoms. The insulator's edges are medians over 6 cells of the glass alone, which PET-MAD quenched and r²SCAN relaxed. They are from PBE0 with 1/ε∞ of exact exchange, in one snapshot of PET-MAD's zero-point and 300 K vibrations. The channel's edges are HSE06's at r²SCAN's lattice, with the valence edge raised as spin–orbit coupling raises r²SCAN's. The code is our DFT code, but for the channel's lattice and spin–orbit shift and the glass's ε∞, which are VASP's.", "check_against_measurements": {"summary": "This method failed its check, against internal photoemission from one group on 12 channels and photoemission from seven groups on silicon. Between channels, a change in the insulator's conduction edge over the channel's valence edge was 0.68 eV off (root mean square), where 0.5 was allowed and predicting no change gives 0.70. A change of insulator was 0.69 eV off for electrons, against 0.64, and 0.87 for holes, against 0.92. Without silica, both were about twice as far off as predicting no change. Against internal photoemission, the conduction edges of insulators other than silica lay 0.5 eV too low on silicon, on average, and 0.5 eV too high on germanium. Barriers for holes were 0.7 eV too high on average, and Al₂O₃'s and HfO₂'s on silicon 0.9 to 2.3 eV too high. Nine of the alloy channels weren't compared, SiGe among them. The channel's gap, which the barrier for electrons subtracts, is unchecked, as are the density, the permittivity and the bonds.", "properties": {}}, "caveats": ["The potential feels no long-range field, and it sets where the ions near the interface end up, and so the interface's dipole. Melting eight pairs again in r²SCAN moved their mean barriers by up to 0.7 eV, and the standard errors leave that out.", "A stack has a gap if r²SCAN gives it over 0.3 eV at its one k-point. The others are averaged in, and the mean is unsound if they are the majority.", "By our own rule, a cell is partly crystallised if its cations' strongest Bragg peak is over half a perfect crystal's. Glassy ones have 0.15 to 0.4 of it, and some lie between.", "The hybrid's gaps of these glasses can miss those of real films by about 2 eV either way. Silica's is 9.9 eV against a measured 8.9 (Afanas'ev and Stesmans, 2000)."], "this_stack": {"electron_barrier_ev": null, "hole_barrier_ev": null, "r2scan_gap_at_one_k_point_ev": 0.015}, "mean_of_all_stacks": {"electron_barrier_ev": null, "hole_barrier_ev": null, "percent_with_a_gap": 30.0}, "partly_crystallised": false, "strongest_bragg_peak_of_the_cations": 0.203, "mean_atom_of_the_channel_faces": {"bonds_to_insulator_anions": 2.0, "bonds_to_insulator_cations": 0.0, "bonds_along_the_face": 0.0, "share_with_under_four_bonds": 0.0}, "largest_force_left_ev_angstrom": 0.078, "quench_ps": 15.3, "structure_from_learned_potential": {"lattice_angstrom": [[10.88, 0.0, 0.0], [0.0, 10.88, 0.0], [0.0, 0.0, 32.439]], "sites_fractional": [["Si", 0.9877, 0.971, 0.4262], ["Si", 0.256, 0.2591, 0.4135], ["Si", 0.9871, 0.4892, 0.4164], ["Si", 0.282, 0.7852, 0.4237], ["Si", 0.4884, 0.9962, 0.4187], ["Si", 0.7839, 0.2805, 0.4228], ["Si", 0.4633, 0.4598, 0.4222], ["Si", 0.7788, 0.7617, 0.4191], ["Si", 0.1236, 0.3783, 0.3741], ["Si", 0.3792, 0.1273, 0.3743], ["Si", 0.1288, 0.8749, 0.3805], ["Si", 0.3773, 0.6263, 0.3824], ["Si", 0.6263, 0.3729, 0.3812], ["Si", 0.8829, 0.1241, 0.3829], ["Si", 0.6291, 0.8748, 0.3801], ["Si", 0.8752, 0.6234, 0.3747], ["Si", 0.9991, 0.2466, 0.3358], ["Si", 0.2492, 0.9997, 0.3358], ["Si", 0.0042, 0.7515, 0.336], ["Si", 0.2524, 0.5065, 0.336], ["Si", 0.5053, 0.253, 0.3351], ["Si", 0.7527, 0.0035, 0.338], ["Si", 0.5028, 0.7495, 0.3375], ["Si", 0.7448, 0.4992, 0.3358], ["Si", 0.125, 0.125, 0.2935], ["Si", 0.375, 0.375, 0.2935], ["Si", 0.125, 0.625, 0.2935], ["Si", 0.375, 0.875, 0.2935], ["Si", 0.625, 0.125, 0.2935], ["Si", 0.875, 0.375, 0.2935], ["Si", 0.625, 0.625, 0.2935], ["Si", 0.875, 0.875, 0.2935], ["Si", 0.0, 0.0, 0.2515], ["Si", 0.25, 0.25, 0.2515], ["Si", 0.0, 0.5, 0.2515], ["Si", 0.25, 0.75, 0.2515], ["Si", 0.5, 0.0, 0.2515], ["Si", 0.75, 0.25, 0.2515], ["Si", 0.5, 0.5, 0.2515], ["Si", 0.75, 0.75, 0.2515], ["Si", 0.125, 0.375, 0.2096], ["Si", 0.375, 0.125, 0.2096], ["Si", 0.125, 0.875, 0.2096], ["Si", 0.375, 0.625, 0.2096], ["Si", 0.625, 0.375, 0.2096], ["Si", 0.875, 0.125, 0.2096], ["Si", 0.625, 0.875, 0.2096], ["Si", 0.875, 0.625, 0.2096], ["Si", 0.0, 0.25, 0.1677], ["Si", 0.25, 0.0, 0.1677], ["Si", 0.0, 0.75, 0.1677], ["Si", 0.25, 0.5, 0.1677], ["Si", 0.5, 0.25, 0.1677], ["Si", 0.75, 0.0, 0.1677], ["Si", 0.5, 0.75, 0.1677], ["Si", 0.75, 0.5, 0.1677], ["Si", 0.125, 0.125, 0.1258], ["Si", 0.375, 0.375, 0.1258], ["Si", 0.125, 0.625, 0.1258], ["Si", 0.375, 0.875, 0.1258], ["Si", 0.625, 0.125, 0.1258], ["Si", 0.875, 0.375, 0.1258], ["Si", 0.625, 0.625, 0.1258], ["Si", 0.875, 0.875, 0.1258], ["Si", 0.006, 0.9984, 0.0832], ["Si", 0.248, 0.2475, 0.0845], ["Si", 0.0034, 0.501, 0.0831], ["Si", 0.2516, 0.7448, 0.0827], ["Si", 0.5065, 0.9955, 0.0841], ["Si", 0.7523, 0.2464, 0.0831], ["Si", 0.5064, 0.4961, 0.0823], ["Si", 0.7468, 0.7526, 0.0819], ["Si", 0.1338, 0.3777, 0.0411], ["Si", 0.3707, 0.1127, 0.0461], ["Si", 0.1265, 0.8688, 0.0403], ["Si", 0.3815, 0.6221, 0.0403], ["Si", 0.6259, 0.3623, 0.0386], ["Si", 0.8848, 0.1273, 0.0415], ["Si", 0.6307, 0.8847, 0.0367], ["Si", 0.878, 0.6286, 0.0417], ["Si", 0.9888, 0.2763, 0.9998], ["Si", 0.2695, 0.9777, 0.9996], ["Si", 0.9813, 0.7704, 0.9965], ["Si", 0.2876, 0.4672, 0.9984], ["Si", 0.475, 0.2399, 0.0012], ["Si", 0.7855, 0.9936, 0.9946], ["Si", 0.4813, 0.7723, 0.9985], ["Si", 0.7745, 0.48, 0.0023], ["O", 0.9557, 0.6685, 0.6991], ["O", 0.6482, 0.2284, 0.6847], ["Ga", 0.2108, 0.0365, 0.5848], ["O", 0.2122, 0.3124, 0.7614], ["Ga", 0.5445, 0.4027, 0.7895], ["O", 0.0689, 0.3781, 0.6698], ["Zn", 0.0951, 0.5618, 0.6783], ["Ga", 0.9329, 0.1073, 0.7411], ["O", 0.4607, 0.3181, 0.7473], ["O", 0.4972, 0.8874, 0.8073], ["O", 0.7512, 0.8569, 0.8342], ["Ga", 0.7001, 0.5843, 0.7634], ["O", 0.9159, 0.8684, 0.5745], ["O", 0.0473, 0.5648, 0.4531], ["O", 0.8775, 0.8759, 0.9866], ["O", 0.0134, 0.8918, 0.6555], ["O", 0.0892, 0.1321, 0.7147], ["Zn", 0.9195, 0.396, 0.6279], ["Zn", 0.2131, 0.9994, 0.7096], ["O", 0.6687, 0.9909, 0.7372], ["Ga", 0.2684, 0.0144, 0.8341], ["O", 0.9982, 0.098, 0.8883], ["Zn", 0.2194, 0.2961, 0.6425], ["O", 0.3675, 0.2191, 0.6684], ["O", 0.7605, 0.0669, 0.9529], ["Ga", 0.4504, 0.0886, 0.9139], ["O", 0.883, 0.3818, 0.9877], ["O", 0.5228, 0.79, 0.4902], ["O", 0.283, 0.9439, 0.6581], ["Ga", 0.2377, 0.4725, 0.7829], ["Zn", 0.4603, 0.7227, 0.7895], ["O", 0.7538, 0.3203, 0.6069], ["Ga", 0.6915, 0.0583, 0.6819], ["O", 0.0369, 0.3868, 0.582], ["Zn", 0.0047, 0.0754, 0.6572], ["O", 0.3838, 0.354, 0.9898], ["O", 0.5564, 0.5746, 0.7934], ["O", 0.8856, 0.1557, 0.556], ["O", 0.5198, 0.4477, 0.6618], ["O", 0.1324, 0.5159, 0.8269], ["O", 0.1092, 0.0496, 0.8086], ["Ga", 0.8459, 0.716, 0.8412], ["Zn", 0.582, 0.6367, 0.4734], ["Zn", 0.768, 0.9502, 0.7826], ["Ga", 0.7361, 0.1673, 0.5824], ["O", 0.26, 0.7526, 0.4739], ["O", 0.354, 0.1525, 0.8155], ["Ga", 0.8505, 0.4843, 0.9143], ["Ga", 0.9847, 0.1382, 0.834], ["O", 0.9449, 0.9193, 0.7529], ["Ga", 0.4354, 0.1255, 0.5427], ["O", 0.51, 0.9394, 0.8981], ["O", 0.4854, 0.2336, 0.885], ["Zn", 0.3711, 0.4149, 0.5118], ["Ga", 0.3454, 0.2749, 0.8556], ["O", 0.2677, 0.6125, 0.6862], ["O", 0.8853, 0.388, 0.4319], ["O", 0.3537, 0.3617, 0.4329], ["Ga", 0.653, 0.4491, 0.6222], ["Ga", 0.1604, 0.5117, 0.5828], ["O", 0.7401, 0.5397, 0.9564], ["Zn", 0.686, 0.8368, 0.5084], ["Zn", 0.567, 0.7934, 0.6833], ["O", 0.3511, 0.26, 0.5309], ["Zn", 0.8667, 0.1747, 0.9242], ["O", 0.9135, 0.2904, 0.7405], ["O", 0.374, 0.9023, 0.43], ["O", 0.6998, 0.4161, 0.7535], ["Ga", 0.7984, 0.6544, 0.678], ["Zn", 0.4081, 0.7891, 0.9128], ["O", 0.3402, 0.9948, 0.5181], ["O", 0.4892, 0.4957, 0.4715], ["O", 0.7356, 0.7804, 0.6479], ["O", 0.4424, 0.7885, 0.7296], ["O", 0.2381, 0.8574, 0.8172], ["Ga", 0.0406, 0.8017, 0.6058], ["O", 0.1941, 0.2864, 0.882], ["Zn", 0.3232, 0.8156, 0.6168], ["Zn", 0.7741, 0.3402, 0.7048], ["O", 0.0347, 0.7184, 0.9547], ["O", 0.1791, 0.8715, 0.5841], ["Zn", 0.1421, 0.6147, 0.9268], ["Ga", 0.0747, 0.3276, 0.7257], ["Ga", 0.3858, 0.552, 0.6495], ["Ga", 0.3764, 0.8295, 0.5131], ["Ga", 0.2891, 0.7208, 0.7286], ["O", 0.5928, 0.5411, 0.5812], ["O", 0.7765, 0.9803, 0.501], ["O", 0.3714, 0.8713, 0.9801], ["Ga", 0.6732, 0.1058, 0.4903], ["O", 0.5309, 0.7121, 0.9549], ["O", 0.6869, 0.683, 0.7192], ["O", 0.0387, 0.9888, 0.4728], ["O", 0.7346, 0.2423, 0.4675], ["O", 0.5446, 0.9757, 0.668], ["O", 0.0111, 0.7508, 0.8223], ["O", 0.4634, 0.7028, 0.6384], ["Ga", 0.0746, 0.3957, 0.863], ["O", 0.8834, 0.8635, 0.4288], ["O", 0.79, 0.4906, 0.6595], ["O", 0.9663, 0.308, 0.8308], ["O", 0.2111, 0.0591, 0.9636], ["O", 0.098, 0.5016, 0.7432], ["O", 0.2475, 0.5112, 0.9545], ["O", 0.3594, 0.0564, 0.7365], ["O", 0.7384, 0.7038, 0.4637], ["Ga", 0.0332, 0.2229, 0.5689], ["Ga", 0.9996, 0.829, 0.707], ["O", 0.0786, 0.6341, 0.614], ["Ga", 0.0815, 0.8834, 0.7911], ["O", 0.6076, 0.1415, 0.5436], ["O", 0.7808, 0.3285, 0.9037], ["O", 0.7376, 0.0404, 0.6204], ["Ga", 0.4997, 0.3017, 0.6914], ["O", 0.8588, 0.0871, 0.6903], ["O", 0.539, 0.0625, 0.4596], ["O", 0.7881, 0.628, 0.8866], ["Zn", 0.8105, 0.3119, 0.7963], ["Zn", 0.1699, 0.6047, 0.4878], ["Zn", 0.5004, 0.9577, 0.7505], ["O", 0.2377, 0.5246, 0.5329], ["O", 0.5496, 0.481, 0.8987], ["O", 0.0131, 0.4923, 0.9038], ["Ga", 0.4073, 0.0573, 0.6519], ["O", 0.3796, 0.418, 0.8239], ["O", 0.376, 0.0736, 0.5949], ["O", 0.3909, 0.7519, 0.5637], ["O", 0.8325, 0.6029, 0.798], ["O", 0.1558, 0.8319, 0.7349], ["O", 0.287, 0.0641, 0.8891], ["O", 0.2811, 0.4534, 0.6189], ["O", 0.287, 0.6727, 0.8884], ["O", 0.5025, 0.1492, 0.963], ["Zn", 0.2011, 0.0735, 0.4886], ["Ga", 0.1437, 0.1396, 0.9182], ["O", 0.541, 0.7102, 0.8734], ["O", 0.0262, 0.2261, 0.954], ["O", 0.1173, 0.1551, 0.6189], ["Ga", 0.6232, 0.3376, 0.8819], ["Ga", 0.5415, 0.6991, 0.5841], ["Zn", 0.192, 0.6936, 0.8384], ["Ga", 0.6303, 0.6242, 0.9158], ["Zn", 0.419, 0.5593, 0.8663], ["Ga", 0.7673, 0.8802, 0.6028], ["O", 0.2968, 0.634, 0.7791], ["O", 0.8587, 0.112, 0.7948], ["O", 0.1815, 0.1919, 0.4484], ["O", 0.6503, 0.3251, 0.8257], ["Ga", 0.5879, 0.8642, 0.8535], ["O", 0.1191, 0.1029, 0.5418], ["Zn", 0.9974, 0.5793, 0.7823], ["Ga", 0.3394, 0.2019, 0.7612], ["Zn", 0.9395, 0.9969, 0.5256], ["O", 0.6544, 0.8128, 0.5673]]}, "structure_after_r2scan": {"lattice_angstrom": [[10.88, 0.0, 0.0], [0.0, 10.88, 0.0], [0.0, 0.0, 32.439]], "sites_fractional": [["Si", 0.9848, 0.971, 0.4259], ["Si", 0.2528, 0.2588, 0.4132], ["Si", 0.9841, 0.4886, 0.4159], ["Si", 0.2797, 0.7837, 0.4228], ["Si", 0.4862, 0.9947, 0.4182], ["Si", 0.7806, 0.2804, 0.4225], ["Si", 0.461, 0.4594, 0.422], ["Si", 0.7759, 0.7626, 0.4188], ["Si", 0.1212, 0.3783, 0.3736], ["Si", 0.3769, 0.1266, 0.3742], ["Si", 0.1265, 0.8749, 0.3804], ["Si", 0.3758, 0.6252, 0.3821], ["Si", 0.624, 0.3727, 0.3811], ["Si", 0.8809, 0.1241, 0.3832], ["Si", 0.6278, 0.8752, 0.3795], ["Si", 0.8729, 0.6239, 0.3743], ["Si", 0.9974, 0.2455, 0.3359], ["Si", 0.2481, 0.9986, 0.3357], ["Si", 0.0031, 0.7512, 0.336], ["Si", 0.2513, 0.5049, 0.3359], ["Si", 0.5037, 0.252, 0.3352], ["Si", 0.7529, 0.0035, 0.3379], ["Si", 0.5018, 0.7489, 0.3375], ["Si", 0.7438, 0.4983, 0.3358], ["Si", 0.125, 0.125, 0.2935], ["Si", 0.375, 0.375, 0.2935], ["Si", 0.125, 0.625, 0.2935], ["Si", 0.375, 0.875, 0.2935], ["Si", 0.625, 0.125, 0.2935], ["Si", 0.875, 0.375, 0.2935], ["Si", 0.625, 0.625, 0.2935], ["Si", 0.875, 0.875, 0.2935], ["Si", 0.0, 0.0, 0.2515], ["Si", 0.25, 0.25, 0.2515], ["Si", 0.0, 0.5, 0.2515], ["Si", 0.25, 0.75, 0.2515], ["Si", 0.5, 0.0, 0.2515], ["Si", 0.75, 0.25, 0.2515], ["Si", 0.5, 0.5, 0.2515], ["Si", 0.75, 0.75, 0.2515], ["Si", 0.125, 0.375, 0.2096], ["Si", 0.375, 0.125, 0.2096], ["Si", 0.125, 0.875, 0.2096], ["Si", 0.375, 0.625, 0.2096], ["Si", 0.625, 0.375, 0.2096], ["Si", 0.875, 0.125, 0.2096], ["Si", 0.625, 0.875, 0.2096], ["Si", 0.875, 0.625, 0.2096], ["Si", 0.0, 0.25, 0.1677], ["Si", 0.25, 0.0, 0.1677], ["Si", 0.0, 0.75, 0.1677], ["Si", 0.25, 0.5, 0.1677], ["Si", 0.5, 0.25, 0.1677], ["Si", 0.75, 0.0, 0.1677], ["Si", 0.5, 0.75, 0.1677], ["Si", 0.75, 0.5, 0.1677], ["Si", 0.125, 0.125, 0.1258], ["Si", 0.375, 0.375, 0.1258], ["Si", 0.125, 0.625, 0.1258], ["Si", 0.375, 0.875, 0.1258], ["Si", 0.625, 0.125, 0.1258], ["Si", 0.875, 0.375, 0.1258], ["Si", 0.625, 0.625, 0.1258], ["Si", 0.875, 0.875, 0.1258], ["Si", 0.004, 1.0, 0.0834], ["Si", 0.2463, 0.249, 0.0845], ["Si", 0.0016, 0.5021, 0.0832], ["Si", 0.25, 0.7461, 0.0828], ["Si", 0.5043, 0.997, 0.0844], ["Si", 0.7506, 0.2481, 0.0834], ["Si", 0.5039, 0.4976, 0.0824], ["Si", 0.7456, 0.7536, 0.0822], ["Si", 0.1314, 0.3793, 0.0408], ["Si", 0.3687, 0.1144, 0.0463], ["Si", 0.1228, 0.8695, 0.0405], ["Si", 0.3783, 0.6231, 0.0401], ["Si", 0.6222, 0.3631, 0.039], ["Si", 0.8813, 0.1282, 0.0418], ["Si", 0.6276, 0.8854, 0.0371], ["Si", 0.8754, 0.6296, 0.0417], ["Si", 0.9838, 0.2784, 0.0009], ["Si", 0.2651, 0.9802, 0.0008], ["Si", 0.9769, 0.7724, 0.997], ["Si", 0.2845, 0.4689, 0.9983], ["Si", 0.4717, 0.2421, 0.0018], ["Si", 0.7801, 0.9939, 0.9961], ["Si", 0.4774, 0.7749, 0.9993], ["Si", 0.7697, 0.481, 0.0036], ["O", 0.944, 0.6705, 0.6982], ["O", 0.6365, 0.2291, 0.685], ["Ga", 0.2006, 0.0401, 0.5856], ["O", 0.2025, 0.3163, 0.7608], ["Ga", 0.5331, 0.404, 0.7905], ["O", 0.0577, 0.3808, 0.6703], ["Zn", 0.0836, 0.5646, 0.6782], ["Ga", 0.9222, 0.1097, 0.7416], ["O", 0.4515, 0.3179, 0.7481], ["O", 0.4931, 0.8853, 0.8062], ["O", 0.7419, 0.8598, 0.8351], ["Ga", 0.6905, 0.5846, 0.7631], ["O", 0.9053, 0.8693, 0.5745], ["O", 0.0428, 0.5657, 0.4526], ["O", 0.8731, 0.8776, 0.9873], ["O", 0.0031, 0.8942, 0.6559], ["O", 0.0786, 0.1291, 0.7155], ["Zn", 0.9079, 0.3968, 0.6275], ["Zn", 0.204, 0.999, 0.7098], ["O", 0.6594, 0.9904, 0.7371], ["Ga", 0.2535, 0.0178, 0.8355], ["O", 0.9878, 0.1012, 0.8892], ["Zn", 0.2086, 0.2991, 0.6433], ["O", 0.3575, 0.2211, 0.6681], ["O", 0.752, 0.0654, 0.9539], ["Ga", 0.4389, 0.0907, 0.9149], ["O", 0.8783, 0.3839, 0.9876], ["O", 0.5169, 0.7865, 0.4903], ["O", 0.2725, 0.947, 0.6575], ["Ga", 0.227, 0.4752, 0.784], ["Zn", 0.4509, 0.7224, 0.7888], ["O", 0.7419, 0.3205, 0.6066], ["Ga", 0.6812, 0.0594, 0.682], ["O", 0.0271, 0.3895, 0.582], ["Zn", 0.9963, 0.0779, 0.6583], ["O", 0.3814, 0.3563, 0.9897], ["O", 0.5461, 0.575, 0.7924], ["O", 0.8777, 0.1546, 0.5569], ["O", 0.5083, 0.4493, 0.6623], ["O", 0.1219, 0.5187, 0.8279], ["O", 0.0951, 0.0503, 0.8101], ["Ga", 0.8348, 0.718, 0.8423], ["Zn", 0.5786, 0.6346, 0.4732], ["Zn", 0.7568, 0.9512, 0.7833], ["Ga", 0.7269, 0.1676, 0.5823], ["O", 0.2551, 0.752, 0.473], ["O", 0.3383, 0.1551, 0.8158], ["Ga", 0.8407, 0.4837, 0.9158], ["Ga", 0.9712, 0.1407, 0.8351], ["O", 0.9327, 0.9199, 0.7536], ["Ga", 0.4279, 0.1243, 0.542], ["O", 0.4966, 0.9426, 0.8972], ["O", 0.4746, 0.2341, 0.8848], ["Zn", 0.3658, 0.4161, 0.5115], ["Ga", 0.3341, 0.277, 0.8564], ["O", 0.2566, 0.6133, 0.6862], ["O", 0.8829, 0.3873, 0.4314], ["O", 0.3508, 0.3617, 0.4321], ["Ga", 0.6413, 0.4491, 0.6224], ["Ga", 0.1513, 0.5139, 0.5824], ["O", 0.7321, 0.5402, 0.9574], ["Zn", 0.6789, 0.8378, 0.5075], ["Zn", 0.5548, 0.7944, 0.6829], ["O", 0.3474, 0.2613, 0.5308], ["Zn", 0.8569, 0.175, 0.9264], ["O", 0.9037, 0.2919, 0.741], ["O", 0.3734, 0.8994, 0.4294], ["O", 0.691, 0.416, 0.754], ["Ga", 0.7868, 0.6552, 0.6773], ["Zn", 0.3991, 0.7919, 0.914], ["O", 0.3345, 0.9959, 0.5165], ["O", 0.4861, 0.4937, 0.4716], ["O", 0.7237, 0.7823, 0.6476], ["O", 0.4301, 0.7902, 0.7289], ["O", 0.2275, 0.8609, 0.8175], ["Ga", 0.0301, 0.8046, 0.6062], ["O", 0.1833, 0.2892, 0.8825], ["Zn", 0.3126, 0.8182, 0.6157], ["Zn", 0.7632, 0.34, 0.7053], ["O", 0.0289, 0.7256, 0.9539], ["O", 0.1677, 0.8756, 0.5841], ["Zn", 0.1335, 0.614, 0.9296], ["Ga", 0.063, 0.335, 0.7265], ["Ga", 0.375, 0.5537, 0.6495], ["Ga", 0.3695, 0.8308, 0.5114], ["Ga", 0.277, 0.7215, 0.7288], ["O", 0.5807, 0.542, 0.5817], ["O", 0.7702, 0.9809, 0.5007], ["O", 0.3674, 0.8739, 0.9806], ["Ga", 0.668, 0.1074, 0.49], ["O", 0.5245, 0.716, 0.9549], ["O", 0.6744, 0.6811, 0.7184], ["O", 0.0338, 0.9894, 0.473], ["O", 0.7313, 0.243, 0.4675], ["O", 0.534, 0.977, 0.6681], ["O", 0.0013, 0.7519, 0.8227], ["O", 0.4507, 0.7051, 0.6375], ["Ga", 0.0636, 0.3981, 0.864], ["O", 0.8807, 0.8635, 0.429], ["O", 0.7789, 0.4912, 0.659], ["O", 0.9559, 0.3107, 0.8311], ["O", 0.2079, 0.0621, 0.9642], ["O", 0.0853, 0.5064, 0.7446], ["O", 0.2458, 0.5104, 0.9533], ["O", 0.3495, 0.0585, 0.7367], ["O", 0.7337, 0.7048, 0.4633], ["Ga", 0.0244, 0.2256, 0.5687], ["Ga", 0.9871, 0.8305, 0.7074], ["O", 0.0701, 0.6374, 0.6134], ["Ga", 0.0704, 0.8853, 0.7914], ["O", 0.6001, 0.1404, 0.5432], ["O", 0.7706, 0.3285, 0.9043], ["O", 0.7258, 0.0408, 0.6203], ["Ga", 0.4884, 0.3035, 0.692], ["O", 0.8481, 0.0899, 0.6906], ["O", 0.535, 0.0599, 0.4596], ["O", 0.779, 0.6275, 0.887], ["Zn", 0.7996, 0.3147, 0.7972], ["Zn", 0.1637, 0.6051, 0.4879], ["Zn", 0.49, 0.9583, 0.7501], ["O", 0.2306, 0.5235, 0.5327], ["O", 0.5409, 0.4824, 0.8995], ["O", 0.0029, 0.4935, 0.905], ["Ga", 0.3975, 0.0595, 0.6516], ["O", 0.3688, 0.4207, 0.8249], ["O", 0.3673, 0.0733, 0.5944], ["O", 0.3808, 0.7557, 0.5626], ["O", 0.821, 0.6086, 0.7979], ["O", 0.1438, 0.8325, 0.7352], ["O", 0.2754, 0.0678, 0.8898], ["O", 0.2708, 0.455, 0.6188], ["O", 0.2784, 0.6755, 0.8891], ["O", 0.4967, 0.1531, 0.9626], ["Zn", 0.1942, 0.0756, 0.4884], ["Ga", 0.1334, 0.1421, 0.9198], ["O", 0.5328, 0.7106, 0.8736], ["O", 0.0187, 0.228, 0.9546], ["O", 0.1063, 0.1583, 0.6192], ["Ga", 0.6127, 0.3378, 0.8831], ["Ga", 0.53, 0.7004, 0.5831], ["Zn", 0.1825, 0.6985, 0.8402], ["Ga", 0.6221, 0.6256, 0.9169], ["Zn", 0.4071, 0.5597, 0.8697], ["Ga", 0.7561, 0.8812, 0.6024], ["O", 0.2871, 0.6358, 0.7792], ["O", 0.8464, 0.1143, 0.7954], ["O", 0.1759, 0.1945, 0.4484], ["O", 0.6393, 0.3271, 0.8267], ["Ga", 0.5773, 0.8646, 0.8539], ["O", 0.1138, 0.1079, 0.5418], ["Zn", 0.9883, 0.5844, 0.7848], ["Ga", 0.3279, 0.2035, 0.7616], ["Zn", 0.9323, 0.9975, 0.5252], ["O", 0.6448, 0.8128, 0.5666]]}, "definitions": "The barrier for holes is the channel's valence edge less the insulator's, and that for electrons is the insulator's conduction edge less the channel's. By our own rule, the glass's valence edge passes over one filled level for every 20 anions, which in oxides usually puts it 0.2 to 0.7 eV under the highest, and with nitrogen can put it further. Its conduction edge passes over up to as many empty levels that are spread over fewer than ten atoms.", "notes_on_the_results": {"why_null": "Most of this design's stacks have no gap, so charge can cross their interfaces and pin the line-up. The mean barriers are left null, as are those of each stack with no gap."}, "run_times": ["r²SCAN and HSE06 on the channel's crystal in our DFT code (8 atoms): 26 s on 16 vCPUs (Intel Xeon).", "melt, quench and vibrations of the glass with PET-MAD, 6 runs (131 atoms): 2,308 to 2,856 s each on 4 vCPUs (AMD EPYC).", "r²SCAN relaxation of the glass in our DFT code, 6 runs (131 atoms): 234 to 1,365 s each on 16 vCPUs (AMD EPYC, Intel Xeon).", "levels of the glass in our DFT code, once with HSE06 and twice with dielectric-dependent PBE0, 6 runs (131 atoms): 646 to 1,236 s each on 16 vCPUs (Intel Xeon).", "melt and quench of the insulator on the channel with PET-MAD, 10 runs (242 atoms): 723 to 1,331 s each on 16 vCPUs (AMD EPYC, Intel Xeon).", "r²SCAN relaxation of the stack in our DFT code, 10 runs (242 atoms): 180 to 331 s each on 16 vCPUs (AMD EPYC, Intel Xeon)."]}